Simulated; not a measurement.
{"formula": "LaAgSnSe3", "space_group": "P2_1/m", "property": "effective masses", "method": {"name": "r²SCAN+rVV10 without spin–orbit coupling or phonons, as the bare bands' conductivity masses, averaged over each edge's carriers at 300 K", "program": "The DFT code and BoltzTraP2 26.3.1", "known_error": "In our tests against HSE06 with spin–orbit coupling, r²SCAN's mean masses were 8% off for the electrons of 12 semiconductors and 13% off for the holes of nine, which were mostly too light."}, "notes": ["A carrier's mass is the harmonic mean over directions.", "The distance to the next band is the least at one k-point, among the states within 0.1 eV of the edge.", "Coordinates of k are in the reciprocal axes of the conventional cell.", "The remaining notes are on the crystal's structure and ground state.", "r²SCAN+rVV10 puts Cu's and Ag's filled d levels too high, so such a compound's gap is typically 0.6 to 1.1 eV too narrow, and can close."], "values": {"electron_mass_mₑ": 0.73, "electron_masses_by_direction_mₑ": {"at 4° from [101]": 0.56, "along b": 0.71, "along [10−1]": 1.1}, "electron_density_of_states_mass_mₑ": 1.0, "effective_density_of_conduction_states_at_300_K_per_cm3": 2.6e+19, "conduction_bottom_at": "near k = (0.07, 0, −0.1)", "distance_to_the_next_conduction_band_eV": 0.02, "hole_mass_mₑ": 0.47, "hole_masses_by_direction_mₑ": {"along b": 0.3, "at 16° from a": 0.37, "at 16° from the normal to the ab plane": 3.1}, "hole_density_of_states_mass_mₑ": 0.74, "effective_density_of_valence_states_at_300_K_per_cm3": 1.6e+19, "valence_top_at": "zone-boundary point k = (0.5, 0, −0.5)", "distance_to_the_next_valence_band_eV": 0.16}, "structure": {"cell": {"a": 8.651, "b": 4.12, "c": 9.221, "beta": 102.32}, "sites": [["Ag", "2e", 0.0921, 0.25, 0.0822], ["La", "2e", 0.1768, 0.25, 0.7271], ["Sn", "2e", 0.663, 0.25, 0.6589], ["Se", "2e", 0.0909, 0.25, 0.3749], ["Se", "2e", 0.5882, 0.25, 0.3481], ["Se", "2e", 0.7578, 0.25, 0.0211]], "relaxed_in": "r²SCAN+rVV10", "starting_structure": "a calculated one from the Alexandria database"}, "ground_state": {"method": "r²SCAN+rVV10", "program": "dft", "energy_above_hull_meV_per_atom": 82, "magnetic_order": "none"}, "run_times": {"this_property": ["r²SCAN+rVV10 single point with band energies, 6 runs (12 atoms, 36 k-points): from 5 s (bands at 52 k-points) to 33 s (bands at 320 k-points) on 16 vCPUs (AMD EPYC), summing to 2.2 min.", "r²SCAN+rVV10 single point with band energies (12 atoms, 36 k-points, bands at 1 k-point): 11 s on 4 vCPUs (AMD EPYC).", "BoltzTraP2, band interpolation and Boltzmann transport (12 atoms, 4 bands, 789 irreducible k-points): 26 s on 4 vCPUs (AMD EPYC).", "Together these used 38 vCPU-minutes."]}}